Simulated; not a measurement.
{"formula": "BaAg2SiTe2S2", "space_group": "C2", "property": "band gap", "method": {"name": "HSE06, without phonons or spin–orbit coupling, but for the values that name the coupling", "program": "dft", "known_error": "In our tests on 80 compounds of Cu or Ag, HSE06 missed the measured gap by 0.35 eV on average, and was usually too narrow."}, "notes": ["The change that spin–orbit coupling makes to the gap is from HSE06 made self-consistent with it.", "Coordinates of k are in the reciprocal axes of the conventional cell."], "values": {"band_gap_eV": 1.31, "gap_type": "direct", "valence_top_at": "zone-boundary point k = (1, 0, 0)", "conduction_bottom_at": "zone-boundary point k = (1, 0, 0)", "least_direct_gap_eV": 1.31, "band_gap_with_spin_orbit_eV": 1.31, "least_direct_gap_with_spin_orbit_eV": 1.31}, "structure": {"cell": {"a": 10.707, "b": 7.054, "c": 7.088, "beta": 126.57}, "sites": [["Ag", "4c", 0.1909, 0, 0.6704], ["Ba", "2a", 0, 0.0777, 0], ["Si", "2b", 0, 0.4816, 0.5], ["Te", "4c", 0.1336, 0.6969, 0.8514], ["S", "4c", 0.1617, 0.318, 0.4877]], "relaxed_in": "r²SCAN+rVV10", "starting_structure": "a calculated one from the Open Quantum Materials Database"}, "ground_state": {"method": "r²SCAN+rVV10", "program": "dft", "energy_above_hull_meV_per_atom": 85, "band_gap_eV": 0.85, "band_gap_with_spin_orbit_eV": 0.85, "magnetic_order": "none"}, "run_times": {"this_property": ["HSE06 single point with band energies, 2 runs (8 atoms): 11 s (3×3×3 k-mesh, bands at 1 k-point) and 25 s (80 k-points, bands at 2 k-points) on 16 vCPUs (AMD EPYC).", "HSE06 single point (8 atoms, 80 k-points): 17 s on 16 vCPUs (AMD EPYC).", "HSE06+SOC single point with band energies (8 atoms, 3×3×3 k-mesh, bands at 1 k-point): 63 s on 16 vCPUs (AMD EPYC).", "Together these used 31 vCPU-minutes."]}}